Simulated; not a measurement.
{"formula": "Ta2Se", "space_group": "C2/m", "property": "band gap", "method": {"name": "HSE06, without phonons or spin–orbit coupling, but for the values that name the coupling", "program": "dft", "known_error": "In our tests HSE06 closed several narrow gaps, of up to 0.3 eV, and an optical one of 0.75 eV. A zero can also be false where the real crystal has a lower symmetry."}, "notes": ["The calculation keeps the crystal's symmetry, so it could miss a gap that needs orbitals or charges to order, or atoms to pair."], "caution": "The crystal's structure or ground state is in some doubt; see the notes after the results.", "structure": {"cell": {"a": 14.067, "b": 3.41, "c": 9.252, "beta": 91.91}, "sites": [["Ta", "4i", 0.0842, 0, 0.1437], ["Ta", "4i", 0.2452, 0, 0.8762], ["Ta", "4i", 0.2797, 0, 0.3764], ["Ta", "4i", 0.4145, 0, 0.0997], ["Se", "4i", 0.0768, 0, 0.6839], ["Se", "4i", 0.3636, 0, 0.6375]], "relaxed_in": "r²SCAN", "starting_structure": "a calculated one from the Alexandria database"}, "values": {"band_gap_eV": 0.0, "band_gap_with_spin_orbit_eV": 0.0}, "measured": ["Measured on Ta2Se (P4/nmm): band gap 0 eV (a metal, no gap)."], "ground_state": {"method": "r²SCAN", "program": "dft", "energy_above_hull_meV_per_atom": 47, "band_gap_eV": 0.0, "band_gap_with_spin_orbit_eV": 0.0, "magnetic_order": "none"}, "notes_on_the_results": {"notes": ["When HSE06 is made self-consistent with spin–orbit coupling, there is still no gap.", "The remaining notes are on the crystal's structure and ground state.", "Another structure of this formula, a measured one (COD 1540056) in space group P4/nmm, lies 41 meV per atom below the crystal."]}, "run_times": {"this_property": ["HSE06 single point with band energies (12 atoms, 81 k-points, bands at 15 k-points): 36 s on 16 vCPUs (AMD EPYC).", "HSE06 single point (12 atoms, 81 k-points): 32 s on 16 vCPUs (AMD EPYC).", "r²SCAN+SOC single point with band energies (12 atoms, 120 k-points, with a search for the band edges over many further k-points): 48 s on 16 vCPUs (AMD EPYC).", "HSE06+SOC single point with band energies (12 atoms, 81 k-points, bands at 5 k-points): 3.5 min on 32 vCPUs (AMD EPYC).", "Together these used 2.4 vCPU-hours."]}}